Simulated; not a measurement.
{"series": "decomposition of an adsorbed fragment, as the crystal changes (reaction: BH₂* → BH* + H*; face: (001)-2×1; cover of the other sites: none; site: the two atoms of one dimer; other atom's group: H; strain: strained by −1.5% in its plane)", "what_changes": "the crystal", "about": "These values are gathered from the members' own records, and the series may have further members that aren't given here. A pair of members is compared in the methods that have both. The methods disagree on it if two put it in opposite orders, each by more than any stated margin, and it's otherwise too close to tell if one is within that margin. Signs are counted likewise. A percentage is null where the mean size is within the margin. Agreement between methods doesn't show that they're right.", "quantities": [{"quantity": "the reaction energy, in eV", "methods_and_checks": ["Plane-wave PAW DFT on slabs in the DFT code, with no zero-point terms. A learned potential proposed the structures, r²SCAN+rVV10 converged them, and any other method is a single point on those. This sort of step missed our check against measurements. Against a barrier that we estimated from the measured lifetime of SiH₃ on Si(001) and an assumed prefactor, with zero-point terms added and the lowest of our mechanisms, r²SCAN+rVV10 was 0.34 eV too low (36% of its size). On the same structures the error was 0.34 eV (37%) in HSE06-D3(BJ), 0.53 eV (56%) in rev-vdW-DF2, 0.40 eV (43%) in RPBE. RPBE has no dispersion term, so can put a state that dispersion binds, as it does a large adsorbed molecule, far too high. The methods' agreement is therefore also counted without it."], "members": [{"member": "Ge, at the two atoms of one dimer (Ge–BH₂ and Ge–H)", "note": "Its own record lists a doubt.", "r²SCAN+rVV10": -0.05, "HSE06-D3(BJ)": 0.08, "rev-vdW-DF2": 0.17, "RPBE": 0.15}, {"member": "Si, at the two atoms of one dimer (Si–BH₂ and Si–H)", "note": "Its own record lists a doubt.", "r²SCAN+rVV10": -0.77, "HSE06-D3(BJ)": -0.68, "rev-vdW-DF2": -0.63, "RPBE": -0.64}], "agreement": {"margin": 0.03, "all methods but RPBE": {"on_each_member's_sign": {"agree": 1, "disagree": 1}, "on_each_pair's_order": {"agree": 1, "disagree": 0}}, "all methods": {"on_each_member's_sign": {"agree": 1, "disagree": 1}, "on_each_pair's_order": {"agree": 1, "disagree": 0}}, "HSE06-D3(BJ) against r²SCAN+rVV10": {"on_each_member's_sign": {"agree": 1, "disagree": 1}, "on_each_pair's_order": {"agree": 1, "disagree": 0}, "mean_difference": 0.11, "mean_absolute_difference_as_percent_of_the_mean_size": 26.8, "mean_absolute_difference_in_changes_between_members_as_percent_of_their_mean_size": 5.6}, "rev-vdW-DF2 against r²SCAN+rVV10": {"on_each_member's_sign": {"agree": 1, "disagree": 1}, "on_each_pair's_order": {"agree": 1, "disagree": 0}, "mean_difference": 0.18, "mean_absolute_difference_as_percent_of_the_mean_size": 43.9, "mean_absolute_difference_in_changes_between_members_as_percent_of_their_mean_size": 11.1}, "RPBE against r²SCAN+rVV10": {"on_each_member's_sign": {"agree": 1, "disagree": 1}, "on_each_pair's_order": {"agree": 1, "disagree": 0}, "mean_difference": 0.165, "mean_absolute_difference_as_percent_of_the_mean_size": 40.2, "mean_absolute_difference_in_changes_between_members_as_percent_of_their_mean_size": 9.7}}}]}